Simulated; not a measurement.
{"formula": "Zr5Co2In4", "space_group": "Pbam", "property": "altermagnetism and spin splitting", "method": {"name": "r²SCAN", "program": "The DFT code and BoltzTraP2 26.3.1", "known_error": "Its classing of a given order agreed with a second analysis for all 137 antiferromagnets in our tests, and r²SCAN overstated the largest splitting by 40% in the one metal that we set against photoemission (Yang et al., arXiv:2405.12575)."}, "notes": ["The remaining notes are on the crystal's structure and ground state.", "r²SCAN can give a metal moments that are too large, or that the real one lacks, and can choose the wrong order."], "caution": "Some of these results are doubtful; see the notes after them.", "structure": {"cell": {"a": 7.537, "b": 17.292, "c": 3.336}, "sites": [["Zr", "2a", 0, 0, 0], ["Zr", "4g", 0.1386, 0.4163, 0], ["Zr", "4g", 0.2362, 0.722, 0], ["Co", "4h", 0.0508, 0.3053, 0.5], ["In", "4h", 0.0577, 0.8481, 0.5], ["In", "4h", 0.1952, 0.5679, 0.5]], "relaxed_in": "r²SCAN", "starting_structure": "a guess, made by putting other elements into another crystal's structure, and relaxing or resizing it with learned potentials"}, "values": {"is_altermagnet": true, "largest_spin_moment_within_a_sphere_μB": 1.17, "wave_type": "d", "mean_splitting_in_the_top_1_eV_of_filled_states_eV": 0.021, "mean_splitting_in_the_bottom_1_eV_of_empty_states_eV": 0.021, "largest_splitting_in_those_filled_states_eV": 0.187, "largest_spin_polarisation_of_a_current_percent": null, "is_clearly_below_other_sorts_of_order": false, "best_other_order_less_best_altermagnet_meV_per_magnetic_atom": -0.5}, "ground_state": {"method": "r²SCAN", "program": "dft", "energy_above_hull_meV_per_atom": 0, "magnetic_order": "antiferromagnetic"}, "notes_on_the_results": {"notes": ["In the calculated order, spins are parallel out to 3.34 Å, and opposed in all of the Co–Co pairs at 4.23 Å and in all at 5.38 Å. The real crystal's pattern can be another.", "It is an altermagnet, of d-wave type. No translation or inversion takes one spin's atoms to the other's, but a twofold screw rotation does. So the two spins' bands are split, with a sign that changes across two surfaces through Γ. Of the orders that were searched, the best that isn't an altermagnet lies within 4 meV per Co of it, which is too close to rank. That compares the best order of each sort on the structure and k-points of the search's rougher runs, and so leaves out what each gains by relaxing. The two oppose about the same shares of the near pairs of spins, so a list of orders by those shares may show them as one. An order that alternates from cell to cell is no altermagnet. For each of the 7 distinct ways to double the cell, the one that is most like this order was also run, with no atom moved from this order's own relaxed structure. The lowest of those, which alternates across the (010) planes, lies within 4 meV per Co of it, which is too close to rank. The energy that is given for the best other order counts the lowest of the doubled cells too.", "The splittings leave out spin–orbit coupling, and are between each band and the same band of the other spin at its k-point. A mean splitting is over a mesh of 251 k-points that is skewed to keep off the planes where symmetry allows no splitting. The largest splitting found in the top 1 eV of the filled states is 0.19 eV, between −1.05 and −0.87 eV from the Fermi level, at a point near k = (0.25, 0.23, 0.43). Bands are paired in order of energy, which understates a splitting where they cross. By BoltzTraP2, at 300 K and with one relaxation time for both spins, a current is polarised by 3% at most, which is less than the k-mesh resolves. Here k is in the reciprocal axes of the conventional cell."]}, "run_times": {"this_property": ["r²SCAN single point with band energies (22 atoms, 200 k-points, bands at 125 k-points, spin-polarised): 2.7 min on 16 vCPUs (Intel Xeon).", "BoltzTraP2, band interpolation and Boltzmann transport for one spin (22 atoms, 10 bands, 136 irreducible k-points): 3 s on 16 vCPUs (AMD EPYC).", "r²SCAN single point, 12 runs (spin-polarised): from 42 s to 2.4 min (both of those: 44 atoms, 48 k-points) on 16 vCPUs, summing to 18 min.", "Together these used 5.5 vCPU-hours."]}}